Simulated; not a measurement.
{"formula": "CaW(PO4)2", "space_group": "C2/m", "property": "a calculation that gave no result", "of": {"calculation": "magnetocrystalline anisotropy", "settings": {"functional": "r2SCAN", "self-consistent": false}}, "method": {"name": "magnetocrystalline anisotropy, for the crystal as relaxed in r²SCAN+U (U = 3 eV on W)", "program": "dft"}, "notes": ["The remaining notes are on the crystal's structure and ground state.", "The gap in r²SCAN+U may be too narrow, but a U on Mo or W can also open a gap in a crystal that is really a metal.", "The magnetic orders were compared without spin–orbit coupling, which is strong on W, and can change which is lowest.", "r²SCAN+U can choose the wrong magnetic order, or give one to a crystal that really has none."], "caution": "The crystal's structure or ground state is in some doubt; see the notes after the results.", "structure": {"cell": {"a": 7.986, "b": 5.323, "c": 7.121, "beta": 91.7}, "sites": [["Ca", "2a", 0, 0, 0], ["W", "2c", 0, 0, 0.5], ["P", "4i", 0.3624, 0, 0.731], ["O", "4i", 0.2431, 0, 0.5558], ["O", "4i", 0.2803, 0, 0.917], ["O", "8j", 0.0273, 0.2601, 0.2859]], "relaxed_in": "r²SCAN+U (U = 3 eV on W)", "starting_structure": "a guess, made by putting other elements into a known structure and scaling its cell"}, "ground_state": {"method": "r²SCAN+U", "program": "dft", "energy_above_hull_meV_per_atom": 5, "magnetic_order": "antiferromagnetic"}, "notes_on_the_results": {"notes": ["The anisotropy is not settled, since second variation couldn't be solved, and self-consistent runs alone aren't made for an order of so low a symmetry. The finest k-mesh has 54 points, with a smearing of 0.05 eV.", "The remaining notes are on the crystal's structure and ground state.", "The lowest calculated mixture of competing phases rests on the fitted energy of W, with which that metal's compounds are usually off by 0.1 eV for each of its atoms, and seldom by over 0.3. Alloys and other metal-rich compounds of W are left out in r²SCAN+U, and one of them might lower the mixture."]}, "run_times": {"this_calculation": ["r²SCAN single point with force-theorem magnetic anisotropy, stopped by an error (24 atoms, 45 k-points, spin-polarised): 45 s on 16 vCPUs (AMD EPYC).", "r²SCAN single point, 2 runs (24 atoms, spin-polarised): 20 s (45 k-points) and 23 s (54 k-points) on 16 vCPUs (AMD EPYC).", "pymatgen, Ewald sums of magnetic dipoles: 1 s on 4 vCPUs (Intel Xeon).", "Together these used 24 vCPU-minutes."]}}